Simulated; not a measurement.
{"formula": "Mg14ZnIn", "space_group": "P4/mmm", "property": "plasma frequency and Fermi velocity", "method": {"name": "r²SCAN", "program": "The DFT code and BoltzTraP2 26.3.1", "known_error": "In our tests on 28 metals, its plasma frequencies missed the measured ones by 13% in the median and were mostly too high, most of all in the magnets Fe and FeSn, at 1.7 and 2.6 times the measured."}, "notes": ["BoltzTraP2 interpolated the bands from 7260 irreducible k-points. The sums over the Fermi surface are at 300 K, without spin–orbit coupling. The plasma frequency is Drude's, unscreened. All electrons are taken to have one mean free path λ, which isn't calculated. Correlations that make electrons heavier are left out."], "values": {"plasma_frequency_eV": 7.1, "rms_fermi_velocity_1e5_m_per_s": 10.4, "resistivity_times_mean_free_path_1e-16_ohm_m2": 10.6, "lowest_plasma_frequency_eV": 7.07, "highest_plasma_frequency_eV": 7.14, "resistivity_times_mean_free_path_along_best_axis_1e-16_ohm_m2": 10.6, "resistivity_times_mean_free_path_along_worst_axis_1e-16_ohm_m2": 10.6}, "structure": {"cell": {"a": 6.293, "c": 8.851}, "sites": [["Mg", "1a", 0, 0, 0], ["Mg", "1c", 0.5, 0.5, 0], ["Mg", "2e", 0, 0.5, 0.5], ["Mg", "2f", 0, 0.5, 0], ["Mg", "8r", 0.246, 0.246, 0.2584], ["Zn", "1b", 0, 0, 0.5], ["In", "1d", 0.5, 0.5, 0.5]], "relaxed_in": "r²SCAN", "starting_structure": "a calculated one from the Alexandria database"}, "ground_state": {"method": "r²SCAN", "program": "dft", "energy_above_hull_meV_per_atom": 29, "magnetic_order": "none"}, "notes_on_the_results": {"notes": ["The plasma frequency is 7.07 eV in the ab plane and 7.14 along c, with a root mean square of 7.10. On their own k-mesh, these sums have 0.39 states per eV and atom at the Fermi level."]}, "run_times": {"this_property": ["r²SCAN single point with band energies, 17 runs (16 atoms, 150 k-points): from 9 s (bands at 32 k-points) to 54 s (bands at 1,815 k-points) on 16 vCPUs, summing to 7.1 min.", "BoltzTraP2, band interpolation and Boltzmann transport, 6 runs (16 atoms, 8 bands): from 11 s (32 irreducible k-points) to 60 s (2,640 irreducible k-points) on 4 vCPUs (AMD EPYC), summing to 2.0 min.", "BoltzTraP2, band interpolation and Boltzmann transport (16 atoms, 8 bands, 7,260 irreducible k-points): 5.6 min on 32 vCPUs (AMD EPYC).", "Together these used 5.0 vCPU-hours."]}}